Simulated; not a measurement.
{"formula": "SrLaAuSe2S", "space_group": "Cmcm", "property": "point defect", "of": {"defect": "Se vacancy"}, "method": {"name": "HSE06 supercell at one k-point, with the atoms held where r²SCAN+rVV10 left them after a search in PBEsol, and corrected for its size", "program": "VASP 6.6.1, with our DFT code for the band gap and the permittivities, and pydefect 0.10.1 for the correction", "known_error": "Seven anion vacancies' levels were 0.5 eV from measured ones on average."}, "notes": ["Only the nearest neighbours are listed, so longer bonds may be left out.", "The remaining notes are on the crystal's structure and ground state.", "The gap in r²SCAN+rVV10 is typically 20 to 30% too narrow, by our tests."], "caution": "Some of these results are doubtful; see the notes after them.", "structure": {"cell": {"a": 4.209, "b": 13.619, "c": 10.739}, "sites": [["Sr", "4c", 0, 0.2572, 0.25], ["La", "4a", 0, 0, 0], ["Au", "4c", 0, 0.5266, 0.25], ["Se", "8f", 0, 0.3492, 0.5653], ["S", "4c", 0, 0.9156, 0.25]], "relaxed_in": "r²SCAN+rVV10", "starting_structure": "a calculated one from the Open Quantum Materials Database"}, "values": {"host_band_gap_eV": 2.09, "stable_charges": [2, 0], "further_charges_may_be_stable": true, "transition_levels": [{"charges": "+2/0", "above_valence_band_eV": 0.66, "below_conduction_band_eV": 1.43}]}, "ground_state": {"method": "r²SCAN+rVV10", "program": "our DFT code", "energy_above_hull_meV_per_atom": 78, "magnetic_order": "none"}, "notes_on_the_results": {"notes": ["Charges from +2 to 0 were calculated, in a supercell of 60 atoms whose images lie 10.7 Å apart. There, at one mean-value k-point, away from Γ, VASP relaxed seven defect structures with PBEsol, and then, with r²SCAN+rVV10, the best at each charge that the defect held. A relaxation stops, often at its first step in the second functional, once it is predicted to gain under 4 meV more in the first or 8 meV in the second, and that gain is counted. One that runs out of steps may have up to 50 meV left. The size correction (after Kumagai and Oba) uses a static permittivity taken as 14 to 25 by axis. In our DFT code's perturbation theory with r²SCAN a polar vibration is too near zero in frequency to fix the permittivity, and that vibration is taken as real and very soft.", "VASP then ran HSE06 on three of the defect's structures and on the perfect cell, with the atoms held. Those are the states that were stable in r²SCAN or might become so, and the hybrid hasn't tested any other charge. The valence-band top is the perfect cell's highest level, moved by r²SCAN's step from its k-point to the true top, and the gap of 2.1 eV is HSE06's by our DFT code. These values leave out spin–orbit coupling, which narrows the ground state's gap by 0.05 eV.", "As the Fermi level rises through the gap, the defect's charge goes from +2 to 0. (+2/0) lies 0.66 eV above the valence-band top and 1.43 eV below the conduction-band bottom. It takes more than one electron at once (negative U), and there the charge +1 lies 0.18 eV higher. No negative state was found to be stable in the gap.", "Counting from the valence-band top, the study from r²SCAN+rVV10's energies, in the same gap, has (+2/0) at 0.47 eV.", "At a charge of +2, its nearest Au (at first 2.61 Å away) moves about 0.4 Å outwards, and its 2 nearest La (at first 3.02 Å away) move about 0.15 Å outwards. At a charge of 0, one Au atom nearby moves 1.1 Å towards the site, and then has 1 Se at 2.81 Å, 2 La at 3.05 Å, 2 S at 3.23 Å and 2 Sr at 3.30 Å.", "Much of the conduction-band bottom lies on La, whose 4f levels r²SCAN+rVV10 misplaces, so the defect's levels are less sure than usual. No run was made at a negative charge, since the search stops where PBEsol shows no level of the defect's own for more electrons, so such a state isn't ruled out."]}, "run_times": {"this_property": ["Our DFT code, r²SCAN single point, 2 runs (12 atoms): 16 s (48 k-points) and 19 s (144 k-points) on 4 vCPUs (AMD EPYC).", "Our DFT code, r²SCAN single point with band energies, 2 runs (12 atoms, 48 k-points): 15 s (bands at 4 k-points) and 30 s (bands at 52 k-points) on 4 vCPUs (AMD EPYC).", "Our DFT code, HSE06 single point with band energies (12 atoms, 48 k-points, bands at 1 k-point): 2.7 min on 16 vCPUs (Intel Xeon).", "Our DFT code, r²SCAN single point with band energies (12 atoms, 96 k-points, bands at 4 k-points): 25 s on 4 vCPUs (Intel Xeon).", "Our DFT code, r²SCAN DFPT Γ-point phonons, permittivity and Born charges with their ground state (12 atoms, 81 k-points, further k-points of its own for the field's response): 54 s on 16 vCPUs (AMD EPYC).", "Our DFT code, r²SCAN DFPT Γ-point phonons with their ground state (12 atoms, 192 k-points): 2.1 min on 16 vCPUs (Intel Xeon).", "pydefect, finite-size charge corrections, 9 runs: 2 to 3 s each on 4 vCPUs (AMD EPYC), summing to 24 s.", "Its runs, timed or not, include those on the perfect crystal, and the semilocal search for the defect's structures."]}}